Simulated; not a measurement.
{"formula": "Al2SiO5", "space_group": "Pnnm", "property": "point defect", "of": {"defect": "Al vacancy", "site": ["Al", "4e", 0, 0, 0.2418]}, "method": {"name": "r²SCAN supercell at one k-point, searched from several starting structures in PBEsol, corrected for its size, and set against HSE06's band edges", "program": "VASP 6.6.1, with our DFT code for the band edges and the permittivity, and pydefect 0.10.1 for the correction", "known_error": "This sort of defect wasn't checked systematically, but donors' levels deeper than 0.1 eV were 0.4 eV from measured ones on average, and anion vacancies' 0.6 eV, and localised holes were up to 0.8 eV too deep; formation energies were 0.5 eV off for Schottky and Frenkel pairs, nearly all in halides, and a like calculation of neutral oxygen vacancies was 0.8 eV off."}, "notes": ["At a charge of −1 or above, the vacancy's holes can bond the anions around it in many ways. So further starting structures brought those anions together, or moved one towards the empty site. The most promising new structures, if any, were also relaxed in r²SCAN, and count where it finds them clearly lower. A still lower one isn't ruled out.", "The remaining notes are on the crystal's structure and ground state.", "The gap in r²SCAN is typically 20 to 30% too narrow, by our tests."], "caution": "Some of these results are doubtful; see the notes after them.", "values": {"host_band_gap_eV": 6.83, "stable_charges": null, "transition_levels": [{"charges": "-1/-2", "above_valence_band_eV": null, "below_conduction_band_eV": null}, {"charges": "-2/-3", "above_valence_band_eV": 4.29, "below_conduction_band_eV": 2.54, "kind": "hole localised at the defect"}], "formation_energy_with_fermi_level_at_valence_band_top_eV": {"+2": 4.53, "0": 6.47, "-1": null, "-2": 9.87, "-3": 14.15}, "formation_energy_with_fermi_level_in_mid_gap_eV": 3.04, "growth_for_these_energies": {"favours_the_defect": "most", "chemical_potentials_from_elements_at_0_K_eV": {"Al": -6.64}, "in_equilibrium_with": ["O₂ gas at 1000 K and 1 bar", "solid SiO₂ from the Materials Project"]}, "opposite_growth": {"chemical_potentials_from_elements_at_0_K_eV": {"Al": -1.45}, "in_equilibrium_with": ["elemental Si", "solid Al₂O₃ from the Materials Project"], "adds_to_formation_energy_eV": 5.19}, "unpaired_electrons": {"-2": 1, "-3": 0}, "capture_of_a_carrier": {"charge_before": -2, "captures": "electron", "zero_phonon_line_eV": 2.54, "relaxation_energy_eV": 1.47, "mean_phonon_energy_meV": 80, "huang_rhys_factor": 18.3, "classical_barrier_to_nonradiative_capture_eV": 0.19, "emission_peak_if_radiative_eV": 1.07, "emission_width_at_300_K_eV": 0.85}}, "structure": {"cell": {"a": 7.791, "b": 7.897, "c": 5.558}, "sites": [["Al", "4e", 0, 0, 0.2418], ["Al", "4g", 0.1297, 0.3612, 0], ["Si", "4g", 0.2462, 0.7484, 0], ["O", "4g", 0.0773, 0.1371, 0], ["O", "4g", 0.1029, 0.5999, 0], ["O", "4g", 0.4247, 0.6376, 0], ["O", "8h", 0.2298, 0.8666, 0.2396]], "relaxed_in": "r²SCAN", "starting_structure": "a measured one from the Crystallography Open Database"}, "ground_state": {"method": "r²SCAN", "program": "our DFT code", "energy_above_hull_meV_per_atom": 0, "magnetic_order": "none"}, "notes_on_the_results": {"notes": ["Charges from +3 to −3 were calculated, in a supercell of 64 atoms whose images lie 9.6 Å apart. There, at one mean-value k-point, away from Γ, VASP relaxed 53 defect structures with PBEsol, and then, with r²SCAN, the best at each charge that the defect held. A relaxation stops, often at its first step in the second functional, once it is predicted to gain under 4 meV more in the first or 8 meV in the second, and that gain is counted. One that runs out of steps may have up to 50 meV left. The size correction (after Kumagai and Oba) uses a static permittivity of 5.4 to 8.6 by axis. Of two sites it is on the one that is lowest at a charge of −3, by 0.85 eV in PBEsol. Its other charges were started only there, and on another site its levels may differ.", "Aligned by the mean electrostatic potential, HSE06's valence-band top lies 0.91 eV below r²SCAN's, and its conduction-band bottom 0.24 eV above r²SCAN's, whose gap is 5.68 eV with the supercell's settings. Unless it is said below, a deep level stays put while those edges move, so its depth changes by that edge's shift.", "The level (−1/−2) isn't given: a further hole may well be held like the one before it, but this method can't show how deeply. At the level (−2/−3) the hole is localised on a single O (one with 2 Al neighbours). Its energy is taken from the orbital that it empties, in the distorted cell with that orbital filled, since r²SCAN would spread it out, and moves with the valence-band top from r²SCAN to HSE06.", "At a charge of −3, its 6 nearest O (at first 1.83 to 2.08 Å away) move about 0.25 Å outwards. At a charge of 0, with one unpaired electron and 58% of the atoms' spin on one O, one O atom nearby moves 1.4 Å towards the site, and then has 1 O at 1.41 Å. At a charge of +2, with one unpaired electron and 48% of the atoms' spin on one O, one O atom nearby moves 2.3 Å, into the empty site, and then has 2 O at 1.37 to 1.42 Å, while one other O atom moves 1.5 Å towards the site. At a charge of −2 the defect has the localised hole. 83% of its orbital is on one O. The O's 2 bonds to Al, of 1.71 Å, lengthen by 0.12 Å.", "At a charge of +1 it or the atoms near it can rearrange, but the best such structure that was found misses being stable by 0.10 eV where it comes nearest: one O atom nearby moves 1.9 Å, into the empty site, and then has 2 O at 1.41 to 1.61 Å.", "At a charge of −2 the defect can capture an electron from the conduction-band bottom, which frees 2.54 eV. The atoms then move, by 1.5 amu^½ Å in mass-weighted distance, and give 1.47 eV to phonons, so the emission peaks at 1.07 eV. Of that relaxation, 0.54 eV is the correction for the cell's size, mostly for the ions' polarisation beyond it. The motion and its forces are only those within the cell. By the forces that set off that motion, the phonons' mean energy is 80 meV, and so the Huang–Rhys factor is 18. That makes the band 0.81 eV wide at half its height in the cold, and 0.85 eV at 300 K. The two states' parabolas cross 0.19 eV up, which is the classical barrier to capture without light. Any error in HSE06's gap passes into these energies. Stiff modes rule the phonons' mean energy, so the Huang–Rhys factor is a lower bound. In our tests in GaN, this method's emission peaks were 0.15 to 0.9 eV too low.", "These further numbers aren't settled. A state at a charge of −1 isn't counted, since this method can't put a further, loosely held hole on the same footing as the trapped first one. If it is counted, then by r²SCAN's own states, at +3, +2, +1, 0, −1, −2 and −3, without the trapped one, (0/−1) lies 1.74 eV above the valence-band top, and (−1/−2) lies 2.45 eV above the valence-band top.", "With the Fermi level at the valence-band top, Si on Al's site and a distant vacancy of Si together cost 2.3 eV less, so there this vacancy may turn into such a pair. By this method a hole also traps itself in the perfect crystal, by 1.17 eV, so no more than the rest of its depth binds it to the defect. Whether a charge more positive than −1 is stable isn't known, since that turns on an energy that this method can't give.", "These numbers aren't settled, and are only for information. The charges that came out stable are +2, 0, −2 and −3. With the Fermi level at the valence-band top, the formation energy came out at 4.61 eV at a charge of +3, 5.60 eV at +1 and 9.62 eV or less at −1. A bound isn't a run's energy, but that of the next charge with a weakly bound carrier added. Counted from the valence-band top, the runs put the level (+2/0) at 0.97 eV and the level (0/−2) at 1.70 eV.", "O₂ is taken as no richer than at 1000 K and 1 bar, and all else is at 0 K. With the Fermi level less than 2.11 eV below the conduction-band bottom its energy is below zero, so it would form until it had pushed the Fermi level back.", "The size correction reaches 3.7 eV, so the energy at a charge of −3 is less sure. Only the nearest neighbours are listed, so longer bonds may be left out. HSE06 often makes so wide a gap too narrow, by a few tenths of an eV or, in the widest, by over 2 eV, so levels may lie further from one edge or both than is given, and one just inside the true gap may be missed. The edges' error also passes into the formation energies of charged states, and of those with a shallow or localised carrier.", "Another form of this crystal is 2 meV per atom lower, so this one may be unstable to a distortion that this supercell can't hold."]}, "run_times": {"this_property": ["Our DFT code, r²SCAN single point (32 atoms, 24 k-points): 11 s on 4 vCPUs (AMD EPYC).", "Our DFT code, HSE06 single point (32 atoms, 16 k-points): 43 s on 16 vCPUs (AMD EPYC).", "Our DFT code, r²SCAN single point with band energies (32 atoms, 54 k-points, bands at 4 k-points): 16 s on 4 vCPUs (AMD EPYC).", "Our DFT code, r²SCAN DFPT Γ-point phonons, permittivity and Born charges with their ground state (32 atoms, 24 k-points, further k-points of its own for the field's response): 50 s on 16 vCPUs (AMD EPYC).", "pydefect, finite-size charge corrections, 63 runs: 1 to 3 s each on 4 vCPUs, summing to 2.2 min.", "Its runs, timed or not, include those on the perfect crystal, and any on an element, but not those behind its hull of competing phases."]}}